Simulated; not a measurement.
{"formula": "Hf4Ru5In", "space_group": "P4/mmm", "property": "electric field gradients and quadrupole couplings", "method": {"name": "r²SCAN", "program": "dft", "known_error": "In our tests on 74 crystals, 83 quadrupole couplings of various elements lay typically 10% from the measured ones, and within 25% four times in five, though small ones can be far off."}, "notes": ["The gradients are for atoms at rest. Vzz is the tensor's principal value of largest size. A coupling is the size of eQVzz/h, for the isotope's tabulated quadrupole moment Q (Stone, IAEA, INDC(NDS)-0833, 2021). A site's number counts its element's sites in the structure's order.", "Spin–orbit coupling is left out, which can move the gradients at and beside Hf and In. In our tests it moved some heavy elements' by next to nothing, and Bi's in Bi₂Se₃ by over half."], "caution": "Some of these results are doubtful; see the notes after them.", "structure": {"cell": {"a": 3.234, "c": 16.04}, "sites": [["Hf", "2g", 0, 0, 0.1014], ["Hf", "2g", 0, 0, 0.3043], ["Ru", "1c", 0.5, 0.5, 0], ["Ru", "2h", 0.5, 0.5, 0.1991], ["Ru", "2h", 0.5, 0.5, 0.3971], ["In", "1b", 0, 0, 0.5]], "relaxed_in": "r²SCAN", "starting_structure": "a calculated one from the Open Quantum Materials Database"}, "values": {"sites": {"Hf1": {"Vzz_1e21_V_per_m2": null}, "Hf2": {"Vzz_1e21_V_per_m2": 3.9, "asymmetry": 0.0, "isotope": "177Hf", "quadrupole_coupling_size_MHz": 318, "highest_NQR_line_MHz": 68.1}, "Ru1": {"Vzz_1e21_V_per_m2": -1.79, "asymmetry": 0.0, "isotope": "101Ru", "quadrupole_coupling_size_MHz": 19.9, "highest_NQR_line_MHz": 5.98}, "Ru2": {"Vzz_1e21_V_per_m2": -0.85, "asymmetry": 0.0, "isotope": "101Ru", "quadrupole_coupling_size_MHz": 9.43, "highest_NQR_line_MHz": 2.83}, "Ru3": {"Vzz_1e21_V_per_m2": -4.25, "asymmetry": 0.0, "isotope": "101Ru", "quadrupole_coupling_size_MHz": 47.2, "highest_NQR_line_MHz": 14.2}, "In": {"Vzz_1e21_V_per_m2": -4.89, "asymmetry": 0.0, "Vzz_axis": "along c (towards a neighbouring Hf)", "isotope": "115In", "quadrupole_coupling_size_MHz": 91.3, "highest_NQR_line_MHz": 15.2}}}, "ground_state": {"method": "r²SCAN", "program": "dft", "energy_above_hull_meV_per_atom": 12, "magnetic_order": "none"}, "notes_on_the_results": {"notes": ["In 10²¹ V/m², Vzz comes out as +0.98 (asymmetry 0.00) at Hf1. That isn't given as a value, since it changes much with the k-points.", "By Löwdin's projections, In's p orbital along the axis of Vzz holds 0.81 electrons, and the two across it 0.71 each on average. These counts move charge from anions to cations, so they compare only between sites with like neighbours, and to about 0.03 electron. In our tests an imbalance of under 0.2 electron followed the gradient poorly.", "At Hf2, Ru1, Ru2 and Ru3, a coarser mesh of k-points may change the gradient by up to a quarter, or by 0.04 × 10²¹ V/m² where it is small."]}, "run_times": {"this_property": ["r²SCAN single point with electric field gradients, 2 runs (10 atoms): 9 s (1,176 k-points) and 28 s (2,352 k-points) on 16 vCPUs (AMD EPYC).", "r²SCAN single point (10 atoms, 512 k-points): 41 s on 4 vCPUs (AMD EPYC).", "Together these used 13 vCPU-minutes."]}}